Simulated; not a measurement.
{"formula": "RhPd3", "space_group": "I4/mmm", "property": "plasma frequency and Fermi velocity", "method": {"name": "r²SCAN", "program": "The DFT code and BoltzTraP2 26.3.1", "known_error": "In our tests on 28 metals, its plasma frequencies missed the measured ones by 13% in the median and were mostly too high, most of all in the magnets Fe and FeSn, at 1.7 and 2.6 times the measured."}, "notes": ["BoltzTraP2 interpolated the bands from 2041 irreducible k-points. The sums over the Fermi surface are at 300 K, without spin–orbit coupling. The plasma frequency is Drude's, unscreened. All electrons are taken to have one mean free path λ, which isn't calculated. Correlations that make electrons heavier are left out.", "These are the figures of the magnetic order that is given, and can change much with that order.", "The remaining notes are on the crystal's structure and ground state.", "r²SCAN can give a metal moments that are too large, or that the real one lacks, and can choose the wrong order."], "caution": "The crystal's structure or ground state is in some doubt; see the notes after the results.", "values": {"plasma_frequency_eV": 6.04, "rms_fermi_velocity_1e5_m_per_s": 5.08, "resistivity_times_mean_free_path_1e-16_ohm_m2": 8.05, "lowest_plasma_frequency_eV": 5.17, "highest_plasma_frequency_eV": 6.43, "resistivity_times_mean_free_path_along_best_axis_1e-16_ohm_m2": 7.21, "resistivity_times_mean_free_path_along_worst_axis_1e-16_ohm_m2": 10.5, "spin_polarisation_of_current_percent": -3}, "structure": {"cell": {"a": 3.875, "c": 7.867}, "sites": [["Rh", "2a", 0, 0, 0], ["Pd", "2b", 0, 0, 0.5], ["Pd", "4d", 0, 0.5, 0.25]], "relaxed_in": "r²SCAN", "starting_structure": "a calculated one from the Materials Project"}, "ground_state": {"method": "r²SCAN", "program": "dft", "energy_above_hull_meV_per_atom": 58, "magnetic_order": "ferromagnetic"}, "notes_on_the_results": {"notes": ["The plasma frequency is 6.43 eV in the ab plane and 5.17 along c, with a root mean square of 6.04.", "The resistivity times λ is 7.21 × 10⁻¹⁶ Ω m² in the ab plane and 10.5 along c, with a harmonic mean of 8.05.", "The mean plasma frequency is 4.20 eV for the majority spin and 4.34 eV for the minority spin, which add in squares. In these sums the two spins have 0.18 and 0.62 states per eV and atom, with root-mean-square velocities of 7.52 and 4.14 × 10⁵ m/s. With one relaxation time, the current's spin polarisation is 3%, in favour of the minority spin.", "The remaining notes are on the crystal's structure and ground state.", "Learned potentials relaxed some other structures of this formula and put them higher, and DFT didn't calculate them, so one may still be lower.", "The ground state leaves out spin–orbit coupling, which is strong on Rh, and can change or remove the moments, and with them the order and any gap."]}, "run_times": {"this_property": ["r²SCAN single point with band energies (4 atoms, 3,456 k-points, bands at 114 k-points, spin-polarised): 29 s on 4 vCPUs (Intel Xeon).", "r²SCAN single point with band energies, 8 runs (4 atoms, 3,456 k-points, spin-polarised): from 8 s to 13 s (both of those: bands at 320 k-points) on 16 vCPUs (AMD EPYC), summing to 78 s.", "BoltzTraP2, band interpolation and Boltzmann transport, 4 runs (4 atoms, 13 bands): from 28 s (114 irreducible k-points) to 77 s (2,041 irreducible k-points) on 4 vCPUs (Intel Xeon), summing to 3.2 min.", "Together these used 36 vCPU-minutes."]}}